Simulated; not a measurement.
{"formula": "SrAu8Zn4", "space_group": "I4/mmm", "property": "optical response and colour of a metal", "method": {"name": "r²SCAN", "program": "dft", "known_error": "In our tests on 21 metals, its reflectance near 633 nm missed the measured one by 4 percentage points in the median, but by 19 to 28 in copper, TiN and AuAl₂, and in an earlier test by 38 in VN."}, "notes": ["The spectrum is that of independent particles, without local fields or spin–orbit coupling. The free electrons' damping isn't calculated, but taken as 0.1 eV. The transitions between bands are smeared by 0.1 eV, and their lifetimes, which would smooth peaks and dips, are left out.", "A reflectance is a flat surface's at normal incidence, and the colour is that of its mirror reflection in daylight. They and ε are means over polarisations. The film is free-standing and has that mean ε, and the sunlight is AM1.5G. The sphere is far smaller than the wavelength, and a value for a range is a mean over photon energy.", "r²SCAN puts the filled d bands of Au too high, so any transitions from them begin too low, in a true metal by some tenths of an eV.", "The lowest plasmon is taken as the first energy at which ε₁ rises through zero with an ε₂ under 2, or under 5 if that zero is sharp."], "structure": {"cell": {"a": 9.247, "c": 5.401}, "sites": [["Sr", "2a", 0, 0, 0], ["Au", "8i", 0.338, 0, 0], ["Au", "8j", 0.2785, 0.5, 0], ["Zn", "8f", 0.25, 0.25, 0.25]], "relaxed_in": "r²SCAN", "starting_structure": "a calculated one from the Alexandria database"}, "values": {"unscreened_plasma_energy_of_free_electrons_eV": 5.97, "least_unscreened_plasma_energy_over_polarisations_eV": 5.83, "polarisation_of_plasmon_and_onset": "none, as they are those of the mean ε", "lowest_plasmon_eV": null, "interband_onset_eV": null, "reflectance_percent": {"450 nm": 72, "550 nm": 78, "633 nm": 79, "650 nm": 79}, "permittivity_at_633_nm": {"ε1": -20, "ε2": 15}, "interband_ε2": {"0.5 eV": 83, "0.75 eV": 74, "1 eV": 57, "1.25 eV": 37, "1.5 eV": 25, "2 eV": 14, "3 eV": 4.7, "5 eV": 4.8}, "plasmonic_quality_−ε1/ε2_at_633_nm": 1.4, "colour_CIELAB": {"L*": 91, "a*": -1, "b*": 4, "C*": 4}, "sunlight_absorbed_by_an_opaque_piece_percent": 22, "daylight_through_a_10_nm_film_percent": 28, "width_of_hyperbolic_range_eV": 0.0, "absorption_of_a_small_sphere_in_water_um2_per_um3": {"400 to 700 nm": 21, "700 to 1350 nm": 2.5}, "mean_interband_ε2_from_800_to_2500_nm": 54}, "ground_state": {"method": "r²SCAN", "program": "dft", "energy_above_hull_meV_per_atom": 0, "magnetic_order": "none"}, "notes_on_the_results": {"notes": ["The free electrons' plasma energy is 5.97 eV (6.0 across c and 5.8 along c). The mean ε₁ first rises through zero at 7.15 eV, but with an ε₂ of 2.8 that is too damped to count as a plasmon. With such a loss a zero counts only if its width is under a fifth of its energy, and this one's width is 5.58 eV. The mean ε has no plasmon up to 22 eV.", "The mean ε₂ of the transitions between bands is already over 1 at 0.3 eV, the lowest energy that is looked at, so no onset is given.", "At 633 nm, depending on the polarisation, it reflects 78% across c and 80% along c, a contrast of 2 points.", "The absorption of a small sphere of it in water has no strong, clear peak between 0.5 and 5 eV, but rises to 88 μm² per μm³ by 5 eV. The sphere's plasmon needs ε₁ near −3.5 and a small ε₂.", "From 7.00 eV to 7.23 eV, ε₁ is negative for one polarisation and positive for another. But to count as hyperbolic it has to be larger in size than ε₂ in both, and no such range is 0.05 eV wide. Within that stretch it comes nearest at 7.11 eV, where ε is −0.11 + 2.9i across c and 0.10 + 2.7i along c."]}, "run_times": {"this_property": ["r²SCAN single point with independent-particle optics (13 atoms, 256 k-points, 128-point k-mesh for the optics, 181 bands, k·p interpolation between the k-points): 84 s on 4 vCPUs (AMD EPYC)."]}}